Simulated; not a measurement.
{"formula": "BaSiO3", "space_group": "P2_12_12_1", "property": "point defect", "of": {"defect": "C on O's site", "site": ["O", "4a", 0.1771, 0.2794, 0.5434]}, "method": {"name": "r²SCAN supercell at one k-point, searched from several starting structures in PBEsol, corrected for its size, and set against HSE06's band edges", "program": "VASP 6.6.1, with our DFT code for the band edges and the permittivity, and pydefect 0.10.1 for the correction", "known_error": "Twenty-four acceptors' levels were 0.26 eV from measured ones on average, and mostly too deep; formation energies were 0.5 eV off for Schottky and Frenkel pairs, nearly all in halides, and a like calculation of neutral oxygen vacancies was 0.8 eV off."}, "notes": ["Each charge's spin was chosen at a k-point that splits degenerate levels, and in PBEsol unless another came close there, so a higher one may be the true one. Only the nearest neighbours are listed, so longer bonds may be left out. An element's sites are numbered in the order in which the structure lists them.", "The remaining notes are on the crystal's structure and ground state.", "A real form can lie above another if it is made at high pressure or temperature. DFT can also misrank two forms, as r²SCAN puts rutile above anatase, and hcp Co above bcc.", "The gap in r²SCAN is typically 20 to 30% too narrow, by our tests."], "caution": "Some of these results are doubtful; see the notes after them.", "values": {"stable_charges": null, "transition_levels": null, "formation_energy_with_fermi_level_at_valence_band_top_eV": null, "formation_energy_with_fermi_level_in_mid_gap_eV": null}, "structure": {"cell": {"a": 4.589, "b": 5.618, "c": 12.475}, "sites": [["Ba", "4a", 0.229, 0.1867, 0.1426], ["Si", "4a", 0.1759, 0.8004, 0.9266], ["O", "4a", 0.1771, 0.2794, 0.5434], ["O", "4a", 0.2408, 0.0762, 0.904], ["O", "4a", 0.2436, 0.6141, 0.8329]], "relaxed_in": "r²SCAN", "starting_structure": "a calculated one from the Materials Project"}, "ground_state": {"method": "r²SCAN", "program": "our DFT code", "energy_above_hull_meV_per_atom": 15, "magnetic_order": "none"}, "notes_on_the_results": {"notes": ["Charges from +2 to −2 were calculated, in a supercell of 80 atoms whose images lie 10.8 Å apart. There, at one mean-value k-point, away from Γ, VASP relaxed 103 defect structures with PBEsol, and then, with r²SCAN, the best at each charge that the defect held. A relaxation stops, often at its first step in the second functional, once it is predicted to gain under 4 meV more in the first or 8 meV in the second, and that gain is counted. One that runs out of steps may have up to 50 meV left. The size correction (after Kumagai and Oba) uses a static permittivity of 10.3 to 16.2 by axis. Each of three sites of O had its own search through the charges. The numbers here are for the site O1, on which the defect costs least in PBEsol at a charge of −2.", "The band edges are HSE06's, by our DFT code, 6.4 eV apart. Aligned by the mean electrostatic potential, HSE06's valence-band top lies 0.80 eV below r²SCAN's, and its conduction-band bottom 0.27 eV above r²SCAN's, whose gap is 5.31 eV with the supercell's settings. Unless it is said below, a deep level stays put while those edges move, so its depth changes by that edge's shift.", "The defect's levels aren't settled, since at a charge of +2 the whole cell rearranged. Started from the same rearrangement, the perfect supercell gains nothing that matters in PBEsol, so the rearrangement is the defect's own, and reaches too far for this cell.", "The study goes on without counting those runs of the defect, so none of the numbers below is settled. As the Fermi level rises through the gap, the defect's charge goes from +2 to +1, then 0, then −1, then −2. (+2/+1) lies 0.97 eV above the valence-band top and 5.41 eV below the conduction-band bottom. (+1/0) lies 3.02 eV above the valence-band top and 3.36 eV below the conduction-band bottom. (0/−1) lies 3.64 eV above the valence-band top and 2.74 eV below the conduction-band bottom. (−1/−2) lies 3.70 eV above the valence-band top and 2.68 eV below the conduction-band bottom.", "At a charge of −2, it has 3 Si at 1.79 to 1.83 Å, where O had 2 Si at 1.67 Å, and lies 0.3 Å off the site, and one Si atom has moved 1.0 Å towards the defect's site. At a charge of −1, with one unpaired electron and 59% of the atoms' spin on one C, it has 3 Si at 1.83 to 1.91 Å, where O had 2 Si at 1.67 Å, and lies 0.3 Å off the site, and one Si atom has moved 0.8 Å towards the defect's site. At a charge of 0, with two unpaired electrons and 70% of the atoms' spin on one C, it has 2 Si at 1.82 Å, where O had 2 Si at 1.67 Å. At a charge of +1, with one unpaired electron and 61% of the atoms' spin on one C, it has 1 O at 1.45 Å and 2 Si at 1.86 Å, where O had 2 Si at 1.67 Å, and lies 0.4 Å off the site, and one O atom has moved 1.4 Å towards the defect's site. At a charge of +2, it has 1 O at 1.29 Å, where O had 2 Si at 1.67 Å (of which 2 Si are now 1.89 to 1.95 Å away), and lies 1.8 Å off the site, and 2 O atoms have moved 0.8 to 0.9 Å off their sites.", "Formation energy, not settled: 4.08 eV with the Fermi level in mid-gap (0.09 eV at the valence-band top and −1.34 eV at the conduction-band bottom), under the conditions of growth that favour the defect most, with chemical potentials, counted from the elements at 0 K, of 0.00 eV for C and −4.42 eV for O, in equilibrium with elemental C, solid Ba₂SiO₄ from the Materials Project and solid SiC from the Materials Project. Where the energy is below zero, the defect would form until it had moved the Fermi level.", "At a charge of +1 the defect can capture an electron from the conduction-band bottom, which frees 3.36 eV. Its luminescence isn't settled, since its levels aren't, so these numbers are only for information. The atoms then move, by 14.2 amu^½ Å in mass-weighted distance, and give 3.40 eV to phonons, which is more than that, so it gives off no light. Of that relaxation, 0.38 eV is the correction for the cell's size, mostly for the ions' polarisation beyond it. The motion and its forces are only those within the cell. By the forces that set off that motion, the phonons' mean energy is 17 meV, and so the Huang–Rhys factor is 201. The two states' parabolas cross 0.00 eV up, which is the classical barrier to capture without light. Any error in HSE06's gap passes into these energies.", "At a charge of +2 and +1 at least one starting structure didn't settle, or rearranged the whole cell, and is left out.", "The levels on the other sites are only for information, and are from r²SCAN's energies, counted from HSE06's valence-band top. On O2 it costs 0.20 eV more in mid-gap, and has (+3/+2) at 1.43 eV; (+2/+1) at 1.96 eV; (+1/0) at 2.31 eV; (0/−1) at 3.87 eV; (−1/−2) at 4.99 eV, though that isn't settled. On O3 it costs 0.18 eV more in mid-gap, and has (+4/+3) at 1.67 eV; (+3/+2) at 2.01 eV; (+2/0) at 2.49 eV; (0/−1) at 4.06 eV; (−1/−2) at 4.95 eV, though that isn't settled. On O2 the levels aren't settled, since at a charge of +4 and +3 the whole cell rearranged. Started from the same rearrangement, the perfect supercell gains nothing that matters in PBEsol, so the rearrangement is the defect's own, and reaches too far for this cell. On O3 the levels aren't settled, since at a charge of +1 a run didn't finish or didn't settle, and at a charge of +4, +3 and +2 the whole cell rearranged. So a lower state on another site may have been missed.", "These further numbers aren't settled. Another state at a charge of +2 isn't counted, since the whole cell rearranged. If it is counted, then by r²SCAN's own states, at +2, +1, 0, −1 and −2, (+2/+1) lies 1.81 eV above the valence-band top.", "The remaining notes are on the crystal's structure and ground state.", "The crystal lies 15 meV per atom above another structure of this formula, one from the Materials Project in space group C2/c."]}, "run_times": {"this_property": ["Our DFT code, r²SCAN single point (20 atoms, 32 k-points): 8 s on 4 vCPUs (AMD EPYC 9R45).", "Our DFT code, HSE06 single point with band energies (20 atoms, 18 k-points, bands at 7 k-points): 71 s on 16 vCPUs (AMD EPYC 9R45).", "Our DFT code, r²SCAN single point with band energies (20 atoms, 64 k-points, bands at 4 k-points): 16 s on 4 vCPUs (Intel Xeon 6975P-C).", "Our DFT code, r²SCAN DFPT Γ-point phonons, permittivity and Born charges with their ground state (20 atoms, 32 k-points, further k-points of its own for the field's response): 47 s on 16 vCPUs (AMD EPYC).", "pydefect, finite-size charge corrections, 100 runs: 2 to 3 s each on 4 vCPUs, summing to 3.5 min.", "Its runs, timed or not, include those on the perfect crystal, and any on an element, but not those behind its hull of competing phases."]}}